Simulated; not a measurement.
{"formula": "Cs4ScNp3S8", "space_group": "R-3m", "property": "orbital make-up of the electronic states", "method": {"name": "r²SCAN+rVV10, with Löwdin's projections of the states", "program": "our DFT code", "known_error": "In our tests on 61 crystals, our DFT code and VASP agreed within 0.05 eV on a centre and 1 point on a share nine times in ten, but another choice of orbitals often changes a share by 10 to 60% of itself, and typically moves a centre by 0.1 eV, or by 0.3 for an early metal's d and 0.7 for a metal's p."}, "notes": ["Our DFT code projects the states on free atoms' orbitals, made orthogonal by Löwdin's method, and our own script averages over energy, so counts and shares are approximate.", "A shell's centre is the mean energy of the middle 80% of its filled states, over all its element's atoms, and its marks are the means around their 10% and 90% points. Its count includes its share of the bonds, so a formally empty shell has one too.", "Energies are from the valence-band top, and states are counted down to −12 eV, or −17 for Cs 5p, Sc 3d, Np 6d and S 3p. A shell may have gaps between its marks, so its centre is a mean and needn't be a level. Weight in a distant band can pull a mark far out, and the centre too.", "In reality the 5f states of Np are much changed by spin–orbit coupling and by correlation, which are left out, so their figures are only a rough guide.", "The shares of the highest filled and the lowest empty state are means over any states that are degenerate with them. Those within 0.3 eV can differ, since a flatter band nearby can outweigh that state.", "The rest of the states lies in shells that aren't named, such as most elements' outer s, or in no orbital, as between the atoms. Most metals' empty p shells aren't projected on, so their neighbours' counts and shares take in part of that weight.", "The empty d shell of Cs isn't projected on, so the other atoms' shares take in part of that weight.", "The d shells of Sc and Np are wide enough to take in part of the neighbours' states, so their weight in the filled states can be too high.", "These states are calculated without spin–orbit coupling, which would split Cs 5p.", "The remaining notes are on the crystal's structure and ground state.", "A partly filled 5f shell has several states in r²SCAN, and a calculation can end in one that is up to 0.1 eV per atom above the lowest, with another gap and another ranking of the magnetic orders.", "The ground state's moments on neptunium are the spins alone, without the orbital moments that spin–orbit coupling brings. The real moments on neptunium, and their order, may be quite different, or they may vanish.", "r²SCAN puts the filled 5f levels of neptunium too high and the empty ones too low, so the real gap may be much wider than r²SCAN's.", "With spin–orbit coupling a gap in r²SCAN+rVV10 is usually too narrow, so it needn't be nearer the real one than the gap without.", "r²SCAN+rVV10 can choose the wrong magnetic order, or give one to a crystal that really has none."], "caution": "The crystal's structure or ground state is in some doubt; see the notes after the results.", "values": {"filled_shells": {"Cs 5p": {"electrons_per_atom": 5.9, "centre_eV": -9.96, "lower_mark_eV": -10.6, "upper_mark_eV": -9.6}, "Sc 3d": {"electrons_per_atom": 1.5, "centre_eV": null, "lower_mark_eV": null, "upper_mark_eV": -2.1}, "Np 6d": {"electrons_per_atom": 1.9, "centre_eV": null, "lower_mark_eV": null, "upper_mark_eV": -2.6}, "Np 5f": {"electrons_per_atom": 4.2, "centre_eV": -0.74, "lower_mark_eV": -2.3, "upper_mark_eV": -0.3}, "S 3p": {"electrons_per_atom": 4.8, "centre_eV": -3.34, "lower_mark_eV": -4.4, "upper_mark_eV": -2.5}}, "shares_within_0.3_eV_of_the_valence_band_top_percent": {"Np 5f": 79, "S 3p": 15, "Np 6d": 3, "Sc 3d": 1, "the rest": 2}, "shares_within_0.3_eV_of_the_conduction_band_bottom_percent": {"Np 6d": 41, "Sc 3d": 19, "S 3p": 7, "Np 5f": 5, "the rest": 29}, "shares_of_the_highest_filled_state_percent": {"Np 5f": 77, "S 3p": 22, "the rest": 1}, "shares_of_the_lowest_empty_state_percent": {"Np 6d": 41, "Sc 3d": 23, "S 3p": 7, "the rest": 29}, "other_spins_edge_below_the_valence_band_top_eV": 2.17, "other_spins_edge_above_the_conduction_band_bottom_eV": 0.28, "top_and_bottom_have_opposite_spins": false}, "structure": {"cell": {"a": 8.208, "c": 23.984}, "sites": [["Cs", "3a", 0, 0, 0], ["Cs", "9e", 0.5, 0, 0], ["Sc", "3b", 0, 0, 0.5], ["Np", "9d", 0.5, 0, 0.5], ["S", "6c", 0, 0, 0.229], ["S", "18h", 0.1583, 0.8417, 0.5601]], "relaxed_in": "r²SCAN+rVV10", "starting_structure": "a calculated one from the Alexandria database"}, "ground_state": {"method": "r²SCAN+rVV10", "program": "our DFT code", "energy_above_hull_meV_per_atom": 13, "magnetic_order": "ferromagnetic", "kind_of_order_is_decided_in_this_method": false}, "notes_on_the_results": {"notes": ["Part of Sc 3d lies far down, among the s bands, which pull its lower mark down to −9.1 eV, and can pull its centre too, which comes out at −3.60 eV, so neither is given as a value.", "Part of Np 6d lies far down, among the s bands, which pull its lower mark down to −13.2 eV, and can pull its centre too, which comes out at −5.11 eV, so neither is given as a value.", "The highest energy at which Cs 5p holds most of the states is −9.49 eV, and the next band begins 4.35 eV above that.", "The remaining notes are on the crystal's structure and ground state.", "The magnetic order is undecided, since the lowest states are too close to rank with confidence.", "The gap depends on the order: in r²SCAN+rVV10 and on the same k-points, another state, with opposed spins and no net moment, has a gap that is 0.12 eV wider."]}, "run_times": {"this_property": ["Our DFT code, r²SCAN+rVV10 single point with density of states (16 atoms, 5×5×5 k-mesh, 8×8×8 k-mesh for the density of states, spin-polarised): 4.2 min on 16 vCPUs (Intel Xeon)."]}}